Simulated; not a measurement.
{"formula": "NbO2", "space_group": "P4_2/mnm", "property": "shifts of the vibrations at Γ with pressure", "method": {"name": "harmonic modes at Γ, from force constants by perturbation theory in r²SCAN, in cells with 2% less and more volume, with the shape and atoms relaxed", "program": "The DFT code, with our own scripts for the modes and their slopes", "known_error": "In our only test on a metal, Sb, the slope was nearly twice the measured one, while in 14 insulators without moments, half of 62 measured slopes, all under 10 cm⁻¹ per GPa, were met within 0.4."}, "notes": ["A Grüneisen parameter is −d ln ν/d ln V, and a slope is that times the frequency over the bulk modulus, both at zero pressure and 0 K.", "In our tests, two codes' Grüneisen parameters differed by up to 0.15 for lines above 170 cm⁻¹, and mostly by up to 0.4 for those from 90 to 150, and none under 90 was compared. For a line near 90 cm⁻¹ that pressure softens fast, they were −5.9 and −4.4.", "The k-points can move a metal's low modes far: in our tests a denser mesh raised one by half in one metal, and made a large imaginary one real in another.", "The remaining notes are on the crystal's structure and ground state.", "A real form can lie above another if it is made at high pressure or temperature. DFT can also misrank two forms, as r²SCAN puts rutile above anatase, and hcp Co above bcc."], "caution": "Some of these results are doubtful; see the notes after them.", "values": {"highest_mode_slope_cm-1_per_GPa": 6.5, "highest_mode_gruneisen_parameter": 2.61, "least_gruneisen_parameter_of_modes_from_50_cm-1": -10.2, "modes": [{"frequency_cm-1": 105, "symmetry": "B1u", "allowed_in": "neither Raman nor infrared", "gruneisen_parameter": -4.8, "slope_cm-1_per_GPa": -2.0, "kinetic_energy_and_motion": "Nb 81%, O 19%"}, {"frequency_cm-1": 118, "symmetry": "B1g", "allowed_in": "Raman", "gruneisen_parameter": -10.2, "slope_cm-1_per_GPa": -4.7, "kinetic_energy_and_motion": "O 100%"}, {"frequency_cm-1": 191, "symmetry": "A2u", "allowed_in": "infrared", "gruneisen_parameter": 5.11, "slope_cm-1_per_GPa": 3.8, "kinetic_energy_and_motion": "O 74%, Nb 26%; stretches Nb–O"}, {"frequency_cm-1": 237, "symmetry": "Eu", "allowed_in": "infrared", "gruneisen_parameter": -0.63, "slope_cm-1_per_GPa": -0.6, "kinetic_energy_and_motion": "O 76%, Nb 24%"}, {"frequency_cm-1": 330, "symmetry": "Eu", "allowed_in": "infrared", "gruneisen_parameter": 1.73, "slope_cm-1_per_GPa": 2.2, "kinetic_energy_and_motion": "Nb 87%"}, {"frequency_cm-1": 372, "symmetry": "B1u", "allowed_in": "neither Raman nor infrared", "gruneisen_parameter": 2.3, "slope_cm-1_per_GPa": 3.3, "kinetic_energy_and_motion": "O 81%, Nb 19%; stretches Nb–O"}, {"frequency_cm-1": 401, "symmetry": "A2g", "allowed_in": "neither Raman nor infrared", "gruneisen_parameter": 0.05, "slope_cm-1_per_GPa": 0.1, "kinetic_energy_and_motion": "O 100%"}, {"frequency_cm-1": 426, "symmetry": "Eg", "allowed_in": "Raman", "gruneisen_parameter": 1.6, "slope_cm-1_per_GPa": 2.7, "kinetic_energy_and_motion": "O 100%"}, {"frequency_cm-1": 491, "symmetry": "A1g", "allowed_in": "Raman", "gruneisen_parameter": 3.36, "slope_cm-1_per_GPa": 6.4, "kinetic_energy_and_motion": "O 100%; stretches Nb–O"}, {"frequency_cm-1": 565, "symmetry": "Eu", "allowed_in": "infrared", "gruneisen_parameter": 2.32, "slope_cm-1_per_GPa": 5.1, "kinetic_energy_and_motion": "O 86%; stretches Nb–O"}, {"frequency_cm-1": 643, "symmetry": "B2g", "allowed_in": "Raman", "gruneisen_parameter": 2.61, "slope_cm-1_per_GPa": 6.5, "kinetic_energy_and_motion": "O 100%; stretches Nb–O"}], "bulk_modulus_GPa": 257, "percent_change_of_axes_for_1_percent_of_volume": {"a": 0.29, "c": 0.42}}, "measured": ["Measured on NbO2 (distorted rutile (alpha), I41/a): bulk modulus 230 GPa (powder, equation of state from x-ray diffraction).", "Measured on NbO2 (I41/a): bulk modulus 235 GPa."], "structure": {"cell": {"a": 4.94, "c": 2.895}, "sites": [["Nb", "2a", 0, 0, 0], ["O", "4f", 0.2873, 0.2873, 0]], "relaxed_in": "r²SCAN", "starting_structure": "a calculated one from the Materials Project"}, "ground_state": {"method": "r²SCAN", "program": "dft", "energy_above_hull_meV_per_atom": 51, "magnetic_order": "none"}, "notes_on_the_results": {"notes": ["At least one of the three cells has moments above our threshold. The force constants leave all moments out, and the bulk modulus includes them.", "If it's really a metal, free electrons largely hide the infrared lines.", "Its harmonic spectrum, by frozen waves, has a mode of 140i cm⁻¹ at R, so the crystal may distort at 0 K, and all of this is for the undistorted structure.", "The remaining notes are on the crystal's structure and ground state.", "The crystal lies 51 meV per atom above another structure of this formula, one from the Materials Project in space group I4_1/a."]}, "run_times": {"this_property": ["r²SCAN relaxation in a fixed cell, 5 runs (6 atoms, 1,176 k-points, spin-polarised): from 7 s (1 step) to 14 s (3 steps) on 16 vCPUs (AMD EPYC), summing to 51 s.", "r²SCAN DFPT Γ-point phonons with their ground state, 3 runs (6 atoms, 1,176 k-points): 96 s to 1.9 min each on 16 vCPUs (AMD EPYC), summing to 5.1 min.", "Together these used 96 vCPU-minutes."]}}